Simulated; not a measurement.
{"series": "Cl in place of Ni at the grain boundaries of NiSi (MnP type)", "what_changes": "the boundary", "about": "These values are gathered from the members' own records, and the series may have further members that aren't given here. A pair of members is compared in the methods that have both. The methods disagree on it if two put it in opposite orders, each by more than any stated margin, and it's otherwise too close to tell if one is within that margin. Signs are counted likewise. A percentage is null where the mean size is within the margin. Agreement between methods doesn't show that they're right.", "quantities": [{"quantity": "segregation energy, in eV: the guest's lowest form at the boundary less its lowest in the bulk, so negative where it's bound", "methods_and_checks": ["r²SCAN relaxations, from a learned potential's search, with the other methods as single points on those structures, scaled to their own lattices. They're at 0 K, with one guest in a small periodic cell. A guest is kept to its named sort of site, in the bulk too, though it may prefer another. In our tests on 6 cases in conducting compounds, twice the area moved the lowest segregation energy by 0.03 eV on average (3% of the mean size, and at most 0.05 eV), and the change in the work of separation by 0.02 eV on average (2% of the mean size, and at most 0.03 eV). Harder searches on other potentials found a form over 0.05 eV lower, in the bulk or at the boundary, in 1 of 20 random cases, and on the faces in 1 of 20. The wider cells were of NiAl, RuAl and TiN, the searches were in those, ZrN and TaN, and neither had a silicide or an antisite. Too few measurements could be compared to pass or fail our segregation energies in conducting compounds. Against the only one, a loosely measured free energy in NiAl, r²SCAN bound the guest too strongly, by 438% of the measured size."], "members": [{"member": "(011) twin boundary", "r²SCAN": -0.72, "PBEsol": -0.81, "RPBE": -0.71}, {"member": "(101) twin boundary", "r²SCAN": -2.9, "PBEsol": -2.53, "RPBE": -2.42}, {"member": "(110) twin boundary", "r²SCAN": -1.18, "PBEsol": -1.14, "RPBE": -1.16}, {"member": "(111) twin boundary", "r²SCAN": -1.81, "PBEsol": -1.76, "RPBE": -1.61}], "agreement": {"margin": 0.05, "all methods": {"on_each_member's_sign": {"agree": 4, "disagree": 0}, "on_each_pair's_order": {"agree": 6, "disagree": 0}}, "PBEsol against r²SCAN": {"on_each_member's_sign": {"agree": 4, "disagree": 0}, "on_each_pair's_order": {"agree": 6, "disagree": 0}, "mean_difference": 0.0925, "mean_absolute_difference_as_percent_of_the_mean_size": 8.3, "mean_absolute_difference_in_changes_between_members_as_percent_of_their_mean_size": 19.4}, "RPBE against r²SCAN": {"on_each_member's_sign": {"agree": 4, "disagree": 0}, "on_each_pair's_order": {"agree": 6, "disagree": 0}, "mean_difference": 0.177, "mean_absolute_difference_as_percent_of_the_mean_size": 10.7, "mean_absolute_difference_in_changes_between_members_as_percent_of_their_mean_size": 22.2}}}, {"quantity": "change in the ideal work of separation, in eV for each guest, when the boundary is parted into two free faces, with the guest in its lowest form on or just under either face", "methods_and_checks": ["r²SCAN relaxations, from a learned potential's search, with the other methods as single points on those structures, scaled to their own lattices. They're at 0 K, with one guest in a small periodic cell. A guest is kept to its named sort of site, in the bulk too, though it may prefer another. In our tests on 6 cases in conducting compounds, twice the area moved the lowest segregation energy by 0.03 eV on average (3% of the mean size, and at most 0.05 eV), and the change in the work of separation by 0.02 eV on average (2% of the mean size, and at most 0.03 eV). Harder searches on other potentials found a form over 0.05 eV lower, in the bulk or at the boundary, in 1 of 20 random cases, and on the faces in 1 of 20. The wider cells were of NiAl, RuAl and TiN, the searches were in those, ZrN and TaN, and neither had a silicide or an antisite. Too few measurements could be compared to pass or fail our changes to cohesion in conducting compounds. r²SCAN had the right sign for 0 of 2 guests that mechanical tests find to strengthen NiAl's boundaries, or for 2 of 2 with the guest left where the cut finds it. No other compound was checked."], "members": [{"member": "(011) twin boundary", "note": "A form on the faces that relaxed about 0.2 eV lower isn't counted, since in it the guest and another defect lie apart.", "r²SCAN": -5.09, "PBEsol": -4.61, "RPBE": -4.77}, {"member": "(101) twin boundary", "note": "So its faces are metastable, and the value of a guest that disturbs them is unsure by up to about 1.3 eV.", "r²SCAN": -3.84, "PBEsol": -3.9, "RPBE": -3.75}, {"member": "(110) twin boundary", "note": "So its faces are metastable, and the value of a guest that disturbs them is unsure by up to about 0.3 eV.", "r²SCAN": -5.63, "PBEsol": -5.41, "RPBE": -5.13}, {"member": "(111) twin boundary", "r²SCAN": -5.21, "PBEsol": -5.0, "RPBE": -4.84}], "agreement": {"margin": 0.05, "all methods": {"on_each_member's_sign": {"agree": 4, "disagree": 0}, "on_each_pair's_order": {"agree": 6, "disagree": 0}}, "PBEsol against r²SCAN": {"on_each_member's_sign": {"agree": 4, "disagree": 0}, "on_each_pair's_order": {"agree": 6, "disagree": 0}, "mean_difference": 0.212, "mean_absolute_difference_as_percent_of_the_mean_size": 4.9, "mean_absolute_difference_in_changes_between_members_as_percent_of_their_mean_size": 29.7}, "RPBE against r²SCAN": {"on_each_member's_sign": {"agree": 4, "disagree": 0}, "on_each_pair's_order": {"agree": 6, "disagree": 0}, "mean_difference": 0.32, "mean_absolute_difference_as_percent_of_the_mean_size": 6.5, "mean_absolute_difference_in_changes_between_members_as_percent_of_their_mean_size": 23.3}}}]}